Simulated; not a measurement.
{"formula": "ZnSc2S4", "space_group": "Fd-3m", "property": "surface energy and band edges", "of": {"face": "(1 1 0)", "terminations": ["ZnScS2, with ScS2 at 1.85 Å beneath it as cut", "ScS2, with ZnScS2 at 1.85 Å beneath it as cut"]}, "method": {"name": "r²SCAN on a slab", "program": "dft"}, "notes": ["The cut breaks 10.3 Sc–S (2.58 Å) and 2.6 Zn–S (2.35 Å) bonds per nm², for the two new faces together.", "The slab's two sides differ, so its energy and stress are their means, and any pair of numbers is in the order of the terminations.", "The slab is bare and stoichiometric. A learned potential (PET-OMat) chose its cut."], "caution": "Some of these results are doubtful; see the notes after them.", "values": {"mean_surface_energy_J_per_m2": null, "ionisation_energy_eV": null, "electron_affinity_eV": null}, "structure": {"origin_choice": 2, "cell": {"a": 10.491}, "sites": [["Zn", "8a", 0.125, 0.125, 0.125], ["Sc", "16d", 0.5, 0.5, 0.5], ["S", "32e", 0.2545, 0.2545, 0.2545]], "relaxed_in": "r²SCAN", "starting_structure": "a calculated one from the Materials Project", "slab": {"atoms": 70, "thickness_A": 18.5, "surface_cell": {"a": 7.42, "b": 10.49, "gamma": 90.0}}}, "ground_state": {"method": "r²SCAN", "program": "dft", "energy_above_hull_meV_per_atom": 3, "magnetic_order": "none"}, "notes_on_the_results": {"notes": ["As cut, the slab has an electric field inside, from a polar cut or from charge that passes between its sides, and it wasn't relaxed. Another termination of this face needn't have one. Such a field tilts a slab's levels, and makes its energy depend on its thickness. So its figures are unreliable, and none is given as a value.", "The remaining notes are on the crystal's structure and ground state.", "Learned potentials relaxed some other structures of this formula and put them higher, and DFT didn't calculate them, so one may still be lower.", "At its size, the gap in r²SCAN is typically 20 to 40% too narrow, by our tests, and can be under half the real one."], "on_the_method": {"known_error": "None applies, since it gives no value."}}, "run_times": {"this_property": ["The learned potential PET-OMat, first guess at the structure, which DFT may not use (14 atoms): 10 s on 4 vCPUs (AMD EPYC).", "The learned potential PET-OMat, screening and relaxations of candidate slabs, 3 runs (at most 128 atoms): from 66 s (1 face) to 5.4 min (8 faces) on 16 vCPUs, summing to 7.6 min.", "r²SCAN single point, 15 runs: from 21 s (56 atoms, 6 k-points, cell with vacuum) to 4.7 min (84 atoms, 32 k-points, cell with vacuum) on 16 vCPUs (AMD EPYC), summing to 15 min.", "r²SCAN single point, 3 runs: from 24 s (14 atoms, 120 k-points) to 50 s (42 atoms, 6 k-points, cell with vacuum) on 4 vCPUs (AMD EPYC), summing to 1.9 min.", "r²SCAN relaxation in a fixed cell, 6 runs (cell with vacuum): from 29 s (42 atoms, 9 k-points, 7 steps) to 2.4 min (84 atoms, 6 k-points, 8 steps) on 16 vCPUs (AMD EPYC), summing to 5.9 min.", "r²SCAN single point with band energies, 3 runs (bands at 14 k-points, cell with vacuum): from 76 s (70 atoms, 12 k-points) to 2.1 min (84 atoms, 8 k-points) on 16 vCPUs (AMD EPYC), summing to 5.5 min.", "r²SCAN single point with band energies (14 atoms, 4×4×4 k-mesh, bands at 1 k-point): 8 s on 4 vCPUs (AMD EPYC).", "HSE06 single point (14 atoms, 4×4×4 k-mesh): 22 s on 16 vCPUs (AMD EPYC).", "HSE06 single point, 3 runs (6 k-points, cell with vacuum): from 1.7 min (42 atoms) to 4.0 min (56 atoms) on 16 vCPUs (AMD EPYC), summing to 8.9 min.", "Together these used 12 vCPU-hours.", "These runs were for 4 cuts of its faces together."]}}